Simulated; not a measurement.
{"subject": "A step of wet etching: the Si–C bond of Si(OH)₃–CH₂SiH₃, attacked in water by H₃O⁺ (hydrolysis), with 3 further water molecules", "context": "The cluster is a free molecule that stands for one site of SiC or SiCO, with no lattice to hold it. The etchant is met in acid baths. Clusters and etchants are crossed systematically, so this needn't be a workable etch, and one step's rate isn't a film's etch rate.", "cluster_smiles": "O[Si:1](O)(O)[CH2:2][SiH3]", "etchant_smiles": "[OH3+:3]", "numbered_atoms": "1 is the centre, 2 leaves it, and 3 or an atom like it attacks. Protons on N, O, S and halogens are free to move, so the names are of the starting forms.", "total_charge": 1, "method": {"search": "A learned potential (OrbMol-v2), with a correction for the solvent that we fitted to DFT, searched at random for the complexes, intermediates and saddles, with protons passing directly or by way of the other molecules. It kept only paths on which the named etchant breaks the named bond, though a water may bind the centre too, and which leave the cluster's other bonds whole. So an attack by another of the molecules, on another bond or on a capping group may be faster. Most of that search ran on a quicker network that we taught to copy the potential, which then refined the lowest. All structures are closed shells, so no path by way of radicals, or of the solid's own electrons and holes, was searched.", "structures_and_vibrations": "B3LYP-D4 in PySCF, in a C-PCM continuum of water with SMD's radii (but at least 2 Å for metals), then converged the lowest candidates, followed each saddle downhill to both its ends by relaxations in short steps, and gave the vibrations, by differences of its forces. Its basis is def2-SVP on H to F, and def2-TZVP on heavier atoms without the main groups' f functions, with diffuse functions on N, chalcogens and halogens. Every structure, vibration and energy here is from DFT or beyond. ", "energies": "Final energies are single points by PySCF, in the def2-TZVPD basis with density fitting, in SMD's continuum of water at 25 °C, with SMD18's radii for Br and I and at least 2 Å for each metal. Elements past Kr have def2's scalar-relativistic core potentials, and there is no other relativity, no spin–orbit coupling and no counterpoise correction. The second continuum is C-PCM, with 1.2 times the van der Waals radii (1.32 Å for H, and at least 2.4 Å for metals) and no surface tensions. The values in a vacuum are on the same structures. There most ions with two or more negative charges don't bind their last electrons, which only the basis holds in. CCSD(T) is a composite estimate of its basis limit in a vacuum, with ωB97M-V's solvation energy added: Hartree–Fock in quadruple zeta, MP2's correlation extrapolated from triple and quadruple zeta (both by PySCF), and Psi4's DLPNO-CCSD(T) less its local MP2 in triple zeta, with its normal cut-offs, but for a tight one on pairs and looser ones on triples. The bases are jun-cc-pV(n+d)Z for H, B to F and Al to Cl, cc-pwCVnZ for the d block, and aug-cc-pwCVnZ less its highest diffuse shell for the heavier p block, with core potentials from Cu on. The d block's outer cores and the heavier p block's d shells are correlated, and other cores are frozen. On 14 small reactions of ours, the local approximation was 0.014 eV (0.6% of their mean size) from canonical CCSD(T) on average, and at most 0.04 eV (3%), and bound every complex a little too weakly.", "charges_and_bond_orders": "Charges, Wiberg's bond orders (both in intrinsic atomic orbitals) and frontier levels are ωB97M-V's in SMD. Atoms are numbered by their lines in that point's own structure, and angles are in degrees.", "free_energies": "A free energy adds to each method's energy the zero-point and thermal terms of a rigid rotor and harmonic oscillator, with Grimme's free-rotor entropy for soft modes, at 1 mol/L. Each state is the lowest arrangement that was found for it, with no symmetry number or entropy of conformers, so values are for one bond. Changes of conformer and of hydrogen bonds, the moves of protons away from an intermediate's centre or within the reactants' and products' complexes, and a metal's uptake of water are all taken to be fast.", "barriers_and_rates": "The barrier is the largest rise in free energy along the path, from the separate reactants, their complex, or any intermediate that is reached before that rise's top. B3LYP-D4, with estimated thermal terms, judges which minima off the path are so reached. But where such a minimum seemed deep enough to raise the barrier, and its way in lay within about 30 kJ/mol of that top, ωB97M-V at 25 °C settles it for all methods. Every method's barrier is along the path that is lowest by ωB97M-V, which needn't be its own lowest. Rates are Eyring's, with no tunnelling or recrossing. The continuum is that of pure water at 25 °C at every temperature, which is a rough stand-in for a hot or concentrated bath, and its own entropy is counted in the energy. Bringing molecules together costs a gas's entropy here, so a barrier from the separate reactants probably grows too fast with temperature, by roughly 15 kJ/mol in 100 K, and these rates give no reliable activation energy."}, "known_errors": "These calculations missed their check against measurements, in every method. On 31 measured rates of molecules in water, ωB97M-V's barriers are 13 kJ/mol (17%) off on average, which is over a hundredfold in rate. It orders 49 of 53 clearly different pairs of molecules' rates rightly, but its differences are about as far off as the measured ones are large. Against 19 etch rates of Si, Ge and their compounds, each taken as one site's barrier, it's 27 kJ/mol (30%) off, and orders only 16 of 21 clear pairs rightly, so it doesn't predict selectivities. Its 22 activation energies are 30 kJ/mol (51%) too low on average. No molecule tested an oxidation, fluoride's attack on Si, or any bond of Si or Ge but Si–O, and nothing tested HfO₂, ZrO₂, a low-k film or any III–V compound but AlN. H₃O⁺ has to stay beside the bond, and one of its own few waters attacks, so its barrier is probably higher than in a bath. Water's own path also runs in such a bath, so a barrier above water's doesn't mean that this etchant slows the step. In our own tests, three new searches in place of the one, with an earlier and less thorough way of following them up, moved 102 barriers by 4 kJ/mol (6%) on average, 13 of them by over 10, and by at most 26. Converging and vibrating the structures again in a triple-zeta basis on every atom moved 21 smaller cases' barriers by 1.2 kJ/mol (1.4%) on average, and by at most 4. The forces leave out the grid's response. Adding it, on a finer grid, moved 34 structures' free energies by 0.3 kJ/mol on average (0.4% of a typical barrier), and by at most 3.", "separate_reactants": {"about": "The zero of every level is the cluster alone at 1 mol/L, and the etchant together with its waters at 1 mol/L, each in the continuum.", "cluster": {"centre": "Si2", "centre's_charge": 1.86, "centre's_neighbours": [{"atoms": "Si2–C5", "group": "CH₂(Si), which leaves", "length_ang": 1.842, "bond_order": 0.78, "charge": -1.14}, {"atoms": "Si2–O1", "group": "OH", "length_ang": 1.65, "bond_order": 0.75, "charge": -0.92, "hydrogen_bonds_accepted": 0, "angle_from_the_leaving_atom": 107}, {"atoms": "Si2–O3", "group": "OH", "length_ang": 1.645, "bond_order": 0.75, "charge": -0.92, "hydrogen_bonds_accepted": 0, "angle_from_the_leaving_atom": 108}, {"atoms": "Si2–O4", "group": "OH", "length_ang": 1.652, "bond_order": 0.75, "charge": -0.91, "hydrogen_bonds_accepted": 0, "angle_from_the_leaving_atom": 115}], "highest_filled_eV": -10.857, "lowest_empty_eV": 0.716}, "etchant_with_its_waters": {"molecules": "H₃O⁺ + 3 H₂O", "highest_filled_eV": -12.24, "imaginary_modes_counted_as_real_per_cm": ["30i"]}}, "mechanism": "dissociative: the bond breaks before the new group binds", "lowest_path_found": [{"point": "the reactants' complex", "molecules": "Si₂CH₈O₃ + H₃O⁺ + 3 H₂O", "free_energy_at_25_C_kJ_per_mol": {"ωB97M-V": 28.9, "PBE0-D3(BJ)": 20.9, "r²SCAN-D4": 21.2, "LC-ωPBE-D3(BJ)": 29.7, "CCSD(T)": 30.4, "ωB97M-V in C-PCM": 25.5}, "energy_without_thermal_terms_by_ωB97M-V_kJ_per_mol": -40.6, "centre": "Si2", "centre's_charge": 1.85, "centre's_neighbours": [{"atoms": "Si2–C5", "group": "CH₂(Si), which leaves", "length_ang": 1.843, "bond_order": 0.79, "charge": -1.14}, {"atoms": "Si2–O1", "group": "OH", "length_ang": 1.66, "bond_order": 0.72, "charge": -0.88, "hydrogen_bonds_accepted": 1, "angle_from_the_leaving_atom": 112}, {"atoms": "Si2–O3", "group": "OH", "length_ang": 1.656, "bond_order": 0.7, "charge": -0.88, "hydrogen_bonds_accepted": 1, "angle_from_the_leaving_atom": 112}, {"atoms": "Si2–O4", "group": "OH", "length_ang": 1.628, "bond_order": 0.8, "charge": -0.92, "hydrogen_bonds_accepted": 0, "angle_from_the_leaving_atom": 109}]}, {"point": "saddle 1", "what": "Between the two ends of its descents, H27 moves from O10 to C5.", "unstable_mode_per_cm": "1221i", "that_mode_mostly_changes": ["O10–H27", "C5–H27"], "free_energy_at_25_C_kJ_per_mol": {"ωB97M-V": 164.3, "PBE0-D3(BJ)": 153.4, "r²SCAN-D4": 146.1, "LC-ωPBE-D3(BJ)": 165.8, "CCSD(T)": 170.7, "ωB97M-V in C-PCM": 160.1}, "energy_without_thermal_terms_by_ωB97M-V_kJ_per_mol": 99.8, "centre": "Si2", "centre's_charge": 1.91, "centre's_neighbours": [{"atoms": "Si2–C5", "group": "CH₃(Si), which leaves", "length_ang": 1.933, "bond_order": 0.54, "charge": -1.14}, {"atoms": "Si2–O1", "group": "OH", "length_ang": 1.62, "bond_order": 0.8, "charge": -0.92, "hydrogen_bonds_accepted": 0, "angle_from_the_leaving_atom": 110}, {"atoms": "Si2–O3", "group": "OH", "length_ang": 1.63, "bond_order": 0.78, "charge": -0.9, "hydrogen_bonds_accepted": 0, "angle_from_the_leaving_atom": 106}, {"atoms": "Si2–O4", "group": "OH", "length_ang": 1.618, "bond_order": 0.81, "charge": -0.92, "hydrogen_bonds_accepted": 0, "angle_from_the_leaving_atom": 110}], "other_changing_bonds": [{"atoms": "C5–H27", "length_ang": 1.355, "bond_order": 0.44}, {"atoms": "O10–H27", "length_ang": 1.31, "bond_order": 0.34}]}, {"point": "intermediate 1", "what": "an intermediate with the bond whole", "molecules": "Si₂CH₉O₃⁺ + 4 H₂O", "free_energy_at_25_C_kJ_per_mol": {"ωB97M-V": 141.6, "PBE0-D3(BJ)": 136.0, "r²SCAN-D4": 129.1, "LC-ωPBE-D3(BJ)": 147.6, "CCSD(T)": 146.5, "ωB97M-V in C-PCM": 136.6}, "energy_without_thermal_terms_by_ωB97M-V_kJ_per_mol": 80.6, "centre": "Si2", "centre's_charge": 1.96, "centre's_neighbours": [{"atoms": "Si2–C5", "group": "CH₃(Si), which leaves", "length_ang": 2.174, "bond_order": 0.27, "charge": -0.99}, {"atoms": "Si2–O1", "group": "OH", "length_ang": 1.587, "bond_order": 0.9, "charge": -0.91, "hydrogen_bonds_accepted": 0, "angle_from_the_leaving_atom": 104}, {"atoms": "Si2–O3", "group": "OH", "length_ang": 1.597, "bond_order": 0.87, "charge": -0.9, "hydrogen_bonds_accepted": 0, "angle_from_the_leaving_atom": 102}, {"atoms": "Si2–O4", "group": "OH", "length_ang": 1.603, "bond_order": 0.84, "charge": -0.9, "hydrogen_bonds_accepted": 1, "angle_from_the_leaving_atom": 102}], "imaginary_modes_counted_as_real_per_cm": ["13i"]}, {"point": "saddle 2", "what": "Between the two ends of its descents, Si2–C5 breaks and H11 moves from O1 to O7.", "unstable_mode_per_cm": "485i", "that_mode_mostly_changes": ["O7–H11", "O1–H11"], "free_energy_at_25_C_kJ_per_mol": {"ωB97M-V": 150.1, "PBE0-D3(BJ)": 143.2, "r²SCAN-D4": 133.7, "LC-ωPBE-D3(BJ)": 157.7, "CCSD(T)": 158.3, "ωB97M-V in C-PCM": 149.6}, "energy_without_thermal_terms_by_ωB97M-V_kJ_per_mol": 93.1, "centre": "Si2", "centre's_charge": 1.95, "centre's_neighbours": [{"atoms": "Si2–C5", "group": "CH₃(Si), which leaves", "length_ang": 2.385, "bond_order": 0.16, "charge": -0.94}, {"atoms": "Si2–O1", "group": "O", "length_ang": 1.559, "bond_order": 1.04, "charge": -0.98, "hydrogen_bonds_accepted": 1, "angle_from_the_leaving_atom": 100}, {"atoms": "Si2–O3", "group": "OH", "length_ang": 1.59, "bond_order": 0.88, "charge": -0.91, "hydrogen_bonds_accepted": 0, "angle_from_the_leaving_atom": 98}, {"atoms": "Si2–O4", "group": "OH", "length_ang": 1.606, "bond_order": 0.84, "charge": -0.88, "hydrogen_bonds_accepted": 0, "angle_from_the_leaving_atom": 99}], "other_changing_bonds": [{"atoms": "O1–H11", "length_ang": 1.21, "bond_order": 0.41}, {"atoms": "O7–H11", "length_ang": 1.2, "bond_order": 0.42}]}, {"point": "intermediate 2", "what": "an intermediate with the bond broken and nothing in its place", "molecules": "SiH₂O₃ + SiCH₆ + H₃O⁺ + 3 H₂O", "free_energy_at_25_C_kJ_per_mol": {"ωB97M-V": 137.4, "PBE0-D3(BJ)": 127.0, "r²SCAN-D4": 116.7, "LC-ωPBE-D3(BJ)": 144.3, "CCSD(T)": 142.4, "ωB97M-V in C-PCM": 136.0}, "energy_without_thermal_terms_by_ωB97M-V_kJ_per_mol": 71.9, "centre": "Si2", "centre's_charge": 1.88, "centre's_neighbours": [{"atoms": "Si2–C5", "group": "CH₃(Si), which leaves", "length_ang": 3.908, "bond_order": 0, "charge": -0.89}, {"atoms": "Si2–O1", "group": "OH", "length_ang": 1.615, "bond_order": 0.81, "charge": -0.89, "hydrogen_bonds_accepted": 0, "angle_from_the_leaving_atom": 102}, {"atoms": "Si2–O3", "group": "OH", "length_ang": 1.598, "bond_order": 0.85, "charge": -0.92, "hydrogen_bonds_accepted": 0, "angle_from_the_leaving_atom": 129}, {"atoms": "Si2–O4", "group": "O", "length_ang": 1.553, "bond_order": 1.07, "charge": -1.03, "hydrogen_bonds_accepted": 1, "angle_from_the_leaving_atom": 67}]}, {"point": "saddle 3", "what": "Between the two ends of its descents, H13 moves from O9 to O4.", "unstable_mode_per_cm": "344i", "that_mode_mostly_changes": ["O4–H13", "O9–H13"], "free_energy_at_25_C_kJ_per_mol": {"ωB97M-V": 134.0, "PBE0-D3(BJ)": 123.1, "r²SCAN-D4": 111.8, "LC-ωPBE-D3(BJ)": 140.7, "CCSD(T)": 139.1, "ωB97M-V in C-PCM": 131.8}, "energy_without_thermal_terms_by_ωB97M-V_kJ_per_mol": 73.3, "note": "By ωB97M-V, with the thermal terms, it lies under a neighbouring minimum, and so is no barrier from that side.", "centre": "Si2", "centre's_charge": 1.9, "centre's_neighbours": [{"atoms": "Si2–C5", "group": "CH₃(Si), which leaves", "length_ang": 3.884, "bond_order": 0, "charge": -0.89}, {"atoms": "Si2–O1", "group": "OH", "length_ang": 1.612, "bond_order": 0.82, "charge": -0.88, "hydrogen_bonds_accepted": 0, "angle_from_the_leaving_atom": 123}, {"atoms": "Si2–O3", "group": "OH", "length_ang": 1.595, "bond_order": 0.86, "charge": -0.92, "hydrogen_bonds_accepted": 0, "angle_from_the_leaving_atom": 111}, {"atoms": "Si2–O4", "group": "O", "length_ang": 1.559, "bond_order": 1.03, "charge": -1.0, "hydrogen_bonds_accepted": 1, "angle_from_the_leaving_atom": 65}], "other_changing_bonds": [{"atoms": "O4–H13", "length_ang": 1.24, "bond_order": 0.38}, {"atoms": "O9–H13", "length_ang": 1.171, "bond_order": 0.45}]}, {"point": "intermediate 3", "what": "an intermediate with the bond broken and nothing in its place", "molecules": "SiH₃O₃⁺ + SiCH₆ + 4 H₂O", "free_energy_at_25_C_kJ_per_mol": {"ωB97M-V": 119.2, "PBE0-D3(BJ)": 111.0, "r²SCAN-D4": 101.5, "LC-ωPBE-D3(BJ)": 126.6, "CCSD(T)": 121.6, "ωB97M-V in C-PCM": 112.1}, "energy_without_thermal_terms_by_ωB97M-V_kJ_per_mol": 58.5, "centre": "Si2", "centre's_charge": 1.92, "centre's_neighbours": [{"atoms": "Si2–C5", "group": "CH₃(Si), which leaves", "length_ang": 3.731, "bond_order": 0, "charge": -0.89}, {"atoms": "Si2–O1", "group": "OH", "length_ang": 1.581, "bond_order": 0.92, "charge": -0.91, "hydrogen_bonds_accepted": 0, "angle_from_the_leaving_atom": 84}, {"atoms": "Si2–O3", "group": "OH", "length_ang": 1.592, "bond_order": 0.88, "charge": -0.9, "hydrogen_bonds_accepted": 0, "angle_from_the_leaving_atom": 141}, {"atoms": "Si2–O4", "group": "OH", "length_ang": 1.596, "bond_order": 0.84, "charge": -0.9, "hydrogen_bonds_accepted": 1, "angle_from_the_leaving_atom": 74}]}, {"point": "held point 1", "what": "No lower saddle was found for this part, in which Si2–O10 forms. In its place this is the structure relaxed with Si2–O10 held apart, from which DFT falls to the bonded side when it's let go.", "force_left_on_that_bond_eV_per_ang": 0.08, "free_energy_at_25_C_kJ_per_mol": {"ωB97M-V": 129.1, "PBE0-D3(BJ)": 124.1, "r²SCAN-D4": 113.5, "LC-ωPBE-D3(BJ)": 137.1, "CCSD(T)": 133.0, "ωB97M-V in C-PCM": 119.6}, "energy_without_thermal_terms_by_ωB97M-V_kJ_per_mol": 71.1, "centre": "Si2", "centre's_charge": 1.92, "centre's_neighbours": [{"atoms": "Si2–C5", "group": "CH₃(Si), which leaves", "length_ang": 3.685, "bond_order": 0, "charge": -0.89}, {"atoms": "Si2–O1", "group": "OH", "length_ang": 1.6, "bond_order": 0.85, "charge": -0.87, "hydrogen_bonds_accepted": 0, "angle_from_the_leaving_atom": 141}, {"atoms": "Si2–O3", "group": "OH", "length_ang": 1.586, "bond_order": 0.88, "charge": -0.91, "hydrogen_bonds_accepted": 0, "angle_from_the_leaving_atom": 74}, {"atoms": "Si2–O4", "group": "OH", "length_ang": 1.586, "bond_order": 0.89, "charge": -0.92, "hydrogen_bonds_accepted": 0, "angle_from_the_leaving_atom": 85}, {"atoms": "Si2–O10", "group": "OH₂", "length_ang": 3.367, "bond_order": 0, "charge": -0.76, "hydrogen_bonds_accepted": 1, "angle_from_the_leaving_atom": 133}], "other_imaginary_modes_counted_as_real_per_cm": ["61i"]}, {"point": "the products' complex", "molecules": "SiH₄O₄ + SiCH₆ + H₃O⁺ + 2 H₂O", "energy_without_thermal_terms_by_ωB97M-V_kJ_per_mol": -106.8, "centre": "Si2", "centre's_charge": 1.96, "centre's_neighbours": [{"atoms": "Si2–C5", "group": "CH₃(Si), which leaves", "length_ang": 4.335, "bond_order": 0, "charge": -0.88}, {"atoms": "Si2–O1", "group": "OH", "length_ang": 1.619, "bond_order": 0.78, "charge": -0.92, "hydrogen_bonds_accepted": 0}, {"atoms": "Si2–O3", "group": "OH", "length_ang": 1.626, "bond_order": 0.78, "charge": -0.91, "hydrogen_bonds_accepted": 0}, {"atoms": "Si2–O4", "group": "OH", "length_ang": 1.652, "bond_order": 0.7, "charge": -0.88, "hydrogen_bonds_accepted": 1}, {"atoms": "Si2–O9", "group": "OH", "length_ang": 1.642, "bond_order": 0.72, "charge": -0.89, "hydrogen_bonds_accepted": 1}]}], "barrier": {"range_over_the_methods_kJ_per_mol": 24.6, "that_range_as_percent_of_ωB97M-V's_barrier": 15, "by_ωB97M-V_it_runs": "from the separate reactants to saddle 1", "its_parts_by_ωB97M-V_kJ_per_mol": {"energy_in_a_vacuum": 55.4, "the_continuum": 44.4, "zero_point_energy": 4.9, "thermal_enthalpy": -5.5, "minus_T_times_entropy": 65.1}, "the_same_rise_by_the_structures'_B3LYP-D4_kJ_per_mol": 160.0}, "rates": [{"celsius": 25, "barrier_by_ωB97M-V_kJ_per_mol": 164.3, "log10_of_the_rate_per_second_with_1_mol_per_L_of_etchant": {"ωB97M-V": -16.0, "PBE0-D3(BJ)": -14.1, "r²SCAN-D4": -12.8, "LC-ωPBE-D3(BJ)": -16.3, "CCSD(T)": -17.1, "ωB97M-V in C-PCM": -15.3}, "log10_of_the_dilute_rate_constant_from_the_separate_reactants_by_ωB97M-V_L_per_mol_s": -16.0}, {"celsius": 80, "barrier_by_ωB97M-V_kJ_per_mol": 175.8, "log10_of_the_rate_per_second_with_1_mol_per_L_of_etchant": {"ωB97M-V": -13.1, "PBE0-D3(BJ)": -11.5, "r²SCAN-D4": -10.4, "LC-ωPBE-D3(BJ)": -13.3, "CCSD(T)": -14.1, "ωB97M-V in C-PCM": -12.5}}, {"celsius": 160, "barrier_by_ωB97M-V_kJ_per_mol": 192.2, "log10_of_the_rate_per_second_with_1_mol_per_L_of_etchant": {"ωB97M-V": -10.2, "PBE0-D3(BJ)": -8.9, "r²SCAN-D4": -8.0, "LC-ωPBE-D3(BJ)": -10.4, "CCSD(T)": -11.0, "ωB97M-V in C-PCM": -9.7}}], "another_path": {"mechanism": "direct: no adduct of the new group was found to lie on the path", "points": ["the reactants' complex", "saddle 1", "intermediate 1", {"point": "saddle 4", "what": "Between the two ends of its descents, Si2–O10 forms and Si2–C5 breaks.", "unstable_mode_per_cm": "72i", "that_mode_mostly_changes": ["Si2–O10"], "free_energy_at_25_C_kJ_per_mol": {"ωB97M-V": 147.0, "PBE0-D3(BJ)": 146.7, "r²SCAN-D4": 137.5, "LC-ωPBE-D3(BJ)": 155.8, "CCSD(T)": 152.9, "ωB97M-V in C-PCM": 140.1}, "energy_without_thermal_terms_by_ωB97M-V_kJ_per_mol": 90.7, "centre": "Si2", "centre's_charge": 1.96, "centre's_neighbours": [{"atoms": "Si2–C5", "group": "CH₃(Si), which leaves", "length_ang": 2.232, "bond_order": 0.24, "charge": -0.97}, {"atoms": "Si2–O1", "group": "OH", "length_ang": 1.589, "bond_order": 0.89, "charge": -0.92, "hydrogen_bonds_accepted": 0, "angle_from_the_leaving_atom": 98}, {"atoms": "Si2–O3", "group": "OH", "length_ang": 1.597, "bond_order": 0.86, "charge": -0.91, "hydrogen_bonds_accepted": 0, "angle_from_the_leaving_atom": 100}, {"atoms": "Si2–O4", "group": "OH", "length_ang": 1.593, "bond_order": 0.87, "charge": -0.91, "hydrogen_bonds_accepted": 0, "angle_from_the_leaving_atom": 101}, {"atoms": "Si2–O10", "group": "OH₂", "length_ang": 3.162, "bond_order": 0.04, "charge": -0.75, "hydrogen_bonds_accepted": 1, "angle_from_the_leaving_atom": 177}]}, "the products' complex"], "barrier_at_25_C_kJ_per_mol": {"ωB97M-V": 164.3, "PBE0-D3(BJ)": 153.4, "r²SCAN-D4": 146.1, "LC-ωPBE-D3(BJ)": 165.8, "CCSD(T)": 170.7, "ωB97M-V in C-PCM": 160.1}}, "net_reaction": {"about": "That bond's reaction with the neutral reagent, between separate molecules in the continuum with no explicit water, each at 1 mol/L but for water, which is pure. Against eight measured equilibria, ωB97M-V's net reactions are 28 kJ/mol (109%) too favourable for the four in which HF replaces a borate's OH, and 6 (47%) off on average for the rest.", "smiles": "O + O[Si](O)(O)C[SiH3] >> C[SiH3] + O[Si](O)(O)O", "free_energy_at_25_C_kJ_per_mol": {"ωB97M-V": -95.7, "PBE0-D3(BJ)": -90.2, "r²SCAN-D4": -100.4, "LC-ωPBE-D3(BJ)": -89.5, "CCSD(T)": -96.1, "ωB97M-V in C-PCM": -101.7}, "energy_without_thermal_terms_by_ωB97M-V_kJ_per_mol": -82.9}, "other_saddles_or_held_points": {"about": "These are the structures' own B3LYP-D4 energies, with no thermal terms, above the reactants' complex. None is on the paths above.", "list": [{"between": ["the reactants' complex", "an adduct"], "is_a_saddle": true, "energy_kJ_per_mol": 61.4, "changing_bonds_ang": ["Si–O 2.32"]}]}, "starts_in_the_search": 9259, "series": ["Si–CH₂SiH₃, with OH or F on the centre, in which what changes is the number of F groups on the centre", "Si(OH)₃ bound to a bridging C, in which what changes is the group that leaves", "Si(OH)–CH₂SiH₃, with OH or CH₂SiH₃ on the centre, in which what changes is the number of CH₂SiH₃ groups on the centre", "Si(OH)₃ bound to SiH₃ through a bridge, in which what changes is the bridge", "Si(OH)₃–CH₂SiH₃ with each etchant"], "structures_ang": {"the separate cluster": ["O -1.089 -1.054 -1.231", "Si 0.405 -0.538 -0.759", "O 1.176 -1.625 0.206", "O 1.382 -0.367 -2.080", "C 0.154 1.007 0.211", "Si -0.851 0.900 1.792", "H -1.162 -1.797 -1.848", "H 1.518 -2.446 -0.178", "H 1.048 0.132 -2.840", "H -0.332 1.747 -0.449", "H 1.149 1.413 0.467", "H -0.219 -0.029 2.763", "H -0.950 2.239 2.430", "H -2.228 0.418 1.516"], "the reactants' complex": ["O -0.697 -1.685 0.516", "Si 0.058 -0.312 1.065", "O 1.509 -0.305 0.266", "O -0.739 1.036 0.620", "C 0.273 -0.316 2.895", "Si 1.037 1.210 3.679", "O 1.907 0.732 -2.224", "O -0.430 -2.442 -2.107", "O -2.063 1.266 -1.780", "O -0.302 -0.123 -3.149", "H -1.532 -1.958 0.928", "H -2.956 0.882 -1.757", "H -1.200 1.106 -0.249", "H -0.714 -0.481 3.364", "H 0.900 -1.186 3.162", "H 1.231 0.999 5.137", "H 2.361 1.509 3.074", "H 0.161 2.395 3.494", "H 1.963 1.700 -2.189", "H 1.832 0.433 -1.284", "H 2.141 -1.023 0.427", "H -0.570 -2.257 -1.147", "H -1.199 -2.960 -2.392", "H -2.185 2.185 -2.069", "H -1.017 0.421 -2.692", "H -0.374 -1.083 -2.765", "H 0.605 0.258 -2.820"], "saddle 1": ["O 0.794 1.795 -0.813", "Si 1.756 0.531 -0.498", "O 3.298 0.936 -0.836", "O 1.497 -0.812 -1.362", "C 1.699 0.127 1.391", "Si 1.112 -0.426 3.148", "O -2.685 -0.162 -2.512", "O -0.957 -1.911 -1.288", "O -1.871 1.523 -0.506", "O -0.861 -0.466 0.958", "H -0.194 1.760 -0.725", "H 3.664 1.766 -0.494", "H 0.611 -1.257 -1.393", "H 2.070 1.120 1.710", "H 2.540 -0.592 1.340", "H 0.035 0.474 3.604", "H 2.305 -0.293 4.010", "H 0.665 -1.831 3.087", "H -2.459 0.107 -3.418", "H -2.269 1.025 -1.262", "H -3.625 -0.404 -2.548", "H -1.122 -2.852 -1.455", "H -1.619 -1.401 -1.815", "H -1.355 0.319 0.594", "H -2.470 2.255 -0.298", "H -0.959 -1.168 0.258", "H 0.403 -0.163 1.123"], "intermediate 1": ["O 0.907 2.255 -0.365", "Si 0.643 0.903 0.421", "O 1.850 0.526 1.396", "O -0.856 0.682 0.945", "C 0.795 -0.621 -1.123", "Si 0.929 -1.954 -2.511", "O -0.963 3.298 -1.797", "O -1.255 -1.323 2.521", "O 1.491 -1.581 2.965", "O -2.922 1.793 -0.648", "H 0.187 2.703 -0.936", "H 1.779 -0.264 2.010", "H 1.798 -0.172 -1.200", "H -0.054 -0.037 -1.514", "H 0.598 -1.272 -0.256", "H -0.361 -2.673 -2.556", "H 1.197 -1.245 -3.779", "H 2.040 -2.858 -2.149", "H -1.110 4.236 -1.600", "H -1.074 -0.110 1.553", "H -1.765 2.824 -1.455", "H -0.334 -1.575 2.761", "H -1.625 -2.098 2.069", "H 1.930 -2.388 2.649", "H 1.788 -1.471 3.884", "H -3.297 1.116 -1.233", "H -2.314 1.307 -0.052"], "saddle 2": ["O 1.221 0.152 1.757", "Si 1.721 0.899 0.484", "O 0.854 1.950 -0.336", "O 3.271 1.292 0.341", "C 1.661 -0.896 -1.086", "Si 1.575 -2.349 -2.311", "O -1.081 -0.299 2.310", "O -2.114 -1.030 -0.096", "O -1.729 1.674 -0.457", "O -2.092 2.148 2.253", "H 0.068 -0.082 2.039", "H -0.154 1.863 -0.405", "H 3.948 0.821 0.854", "H 0.616 -0.764 -0.764", "H 2.336 -1.255 -0.294", "H 2.938 -2.629 -2.817", "H 1.037 -3.533 -1.603", "H 0.680 -1.974 -3.430", "H -1.484 -0.683 1.487", "H -1.513 0.604 2.404", "H 2.061 -0.060 -1.679", "H -1.584 -1.642 -0.633", "H -3.017 -1.387 -0.118", "H -2.160 2.056 -1.237", "H -1.937 0.708 -0.464", "H -2.109 2.163 1.269", "H -3.015 2.255 2.531"], "intermediate 2": ["O -2.764 1.337 -1.716", "Si -1.585 0.632 -0.866", "O -2.096 0.508 0.643", "O -0.578 -0.346 -1.529", "C 1.608 2.424 -2.231", "Si 0.854 2.455 -0.546", "O -0.836 -0.965 2.406", "O -1.237 -3.307 0.982", "O 0.621 -2.185 -0.449", "O 1.832 -1.123 1.681", "H -0.106 -2.707 0.036", "H -2.103 -3.329 0.546", "H 0.105 -1.354 -0.938", "H 1.581 1.408 -2.651", "H 2.660 2.749 -2.158", "H 0.739 3.791 0.078", "H 1.352 1.445 0.407", "H -0.651 2.105 -0.699", "H -1.002 -0.751 3.336", "H 0.143 -0.949 2.284", "H 1.076 3.113 -2.906", "H -2.672 1.441 -2.677", "H -1.281 -2.555 1.616", "H 1.178 -1.789 0.283", "H -1.592 -0.030 1.330", "H 2.337 -0.303 1.558", "H 2.417 -1.716 2.180"], "saddle 3": ["O -3.148 1.304 -1.594", "Si -1.866 0.626 -0.889", "O -2.162 0.517 0.674", "O -0.971 -0.382 -1.672", "C 1.773 1.824 -1.526", "Si 0.479 2.662 -0.511", "O -0.549 -0.794 2.254", "O -1.134 -3.194 0.994", "O 0.482 -2.080 -0.767", "O 1.966 -0.833 1.120", "H -0.108 -2.619 -0.153", "H -0.811 -3.987 1.449", "H -0.212 -1.247 -1.210", "H 1.573 1.958 -2.600", "H 1.811 0.749 -1.295", "H 0.230 4.087 -0.814", "H 0.526 2.391 0.939", "H -0.895 2.059 -0.931", "H -0.570 -0.538 3.189", "H 0.391 -0.718 1.963", "H 2.754 2.271 -1.291", "H -3.190 1.387 -2.560", "H -1.015 -2.456 1.634", "H 1.124 -1.626 -0.157", "H -1.533 0.033 1.300", "H 2.431 -0.015 0.881", "H 2.627 -1.381 1.574"], "intermediate 3": ["O 1.467 -1.858 -0.284", "Si 1.159 -0.435 0.333", "O 2.217 0.045 1.421", "O 0.455 0.638 -0.616", "C -2.393 -1.534 0.018", "Si -1.679 -0.714 1.507", "O 0.340 3.072 0.151", "O -0.656 -0.249 -3.071", "O 0.199 -2.721 -2.323", "O 1.993 2.508 2.331", "H 0.950 -2.239 -1.092", "H 2.174 0.973 1.809", "H 2.831 2.992 2.415", "H -2.040 -2.574 -0.058", "H -2.125 -0.990 -0.900", "H -1.863 -1.419 2.791", "H -0.114 -0.839 1.397", "H -1.864 0.745 1.619", "H 0.394 1.633 -0.356", "H 0.753 3.689 -0.474", "H -3.491 -1.541 0.115", "H -0.184 0.121 -3.833", "H -0.277 0.204 -2.289", "H -0.569 -3.254 -2.063", "H -0.177 -1.881 -2.699", "H 0.926 3.066 0.943", "H 1.576 2.561 3.207"], "held point 1": ["O 2.511 0.896 -1.565", "Si 1.215 0.191 -0.948", "O 1.109 0.389 0.623", "O -0.075 0.074 -1.863", "C 0.117 -3.049 0.422", "Si 1.828 -2.730 -0.188", "O -2.283 -0.573 -0.728", "O -1.255 0.394 1.642", "O -1.862 2.959 1.291", "O 0.070 3.342 -0.629", "H -1.712 3.566 2.031", "H -1.529 1.357 1.638", "H -0.979 -0.209 -1.462", "H 0.116 -4.009 0.966", "H -0.588 -3.124 -0.420", "H 2.844 -2.393 0.826", "H 1.780 -1.419 -1.056", "H 2.330 -3.653 -1.226", "H -2.409 -1.535 -0.729", "H -2.073 -0.338 0.208", "H -0.217 -2.257 1.107", "H 2.712 0.867 -2.516", "H -1.386 0.063 2.543", "H 0.204 0.366 1.094", "H -1.170 3.185 0.622", "H -0.184 3.889 -1.388", "H 0.884 3.752 -0.295"], "the products' complex": ["O -0.391 -1.610 -0.747", "Si 0.679 -1.879 0.439", "O 0.427 -3.350 1.084", "O 2.177 -1.680 -0.229", "C -1.839 1.650 0.380", "Si -3.067 0.268 0.650", "O 2.340 0.821 -1.202", "O 1.753 1.720 1.081", "O 0.625 -0.793 1.670", "O 0.055 0.567 -2.419", "H 2.529 1.901 1.637", "H 0.284 -4.113 0.503", "H 2.143 1.292 -0.286", "H -1.656 2.194 1.320", "H -0.879 1.250 0.022", "H -3.387 -0.437 -0.619", "H -4.344 0.799 1.204", "H -2.542 -0.734 1.618", "H 2.455 -0.142 -0.954", "H 1.479 0.844 -1.742", "H -2.218 2.366 -0.367", "H -0.288 -0.841 -1.355", "H 2.963 -1.902 0.296", "H 1.345 0.904 1.451", "H -0.151 -0.772 2.252", "H -0.585 1.292 -2.316", "H 0.095 0.383 -3.372"], "saddle 4": ["O 0.098 1.610 -1.490", "Si 0.019 0.471 -0.385", "O 0.994 0.655 0.866", "O -1.394 -0.235 -0.176", "C 1.124 -1.106 -1.513", "Si 2.140 -2.385 -2.517", "O -1.725 3.434 -1.456", "O -1.756 -1.643 1.974", "O 0.764 -0.971 2.950", "O -1.667 2.665 1.145", "H -0.603 2.348 -1.550", "H 0.944 0.050 1.664", "H 1.846 -0.276 -1.458", "H 0.250 -0.956 -2.165", "H 0.937 -1.652 -0.575", "H 1.305 -3.594 -2.688", "H 2.471 -1.780 -3.825", "H 3.367 -2.693 -1.750", "H -1.386 4.330 -1.611", "H -1.572 -0.809 0.644", "H -1.843 3.358 -0.477", "H -0.893 -1.530 2.435", "H -1.833 -2.594 1.799", "H 1.436 -1.672 2.988", "H 0.803 -0.531 3.815", "H -1.373 3.278 1.837", "H -2.449 2.228 1.518"]}, "run_times": ["search by a learned potential (OrbMol-v2) plus a model of solvation (27 atoms): 822 s on 32 vCPUs (AMD EPYC).", "convergence of saddles, with the descents to their ends, by B3LYP-D4 in C-PCM water, in PySCF, 8 runs (27 atoms): 64 to 1,578 s each on 8 vCPUs (AMD EPYC, Intel Xeon).", "relaxation of the lowest candidates by B3LYP-D4 in C-PCM water, in PySCF, 6 runs (27 atoms): 77 to 705 s each on 8 vCPUs (AMD EPYC, Intel Xeon).", "vibrations by B3LYP-D4 in C-PCM water, in PySCF, 10 runs (27 atoms): 711 to 1,368 s each on 16 vCPUs (AMD EPYC, Intel Xeon).", "search by a learned potential (OrbMol-v2) plus a model of solvation, 2 runs (13 to 14 atoms): 36 to 310 s each on 16 vCPUs (AMD EPYC).", "relaxation of the lowest candidates by B3LYP-D4 in C-PCM water, in PySCF, 5 runs (3 to 14 atoms): 17 to 429 s each on 4 vCPUs (AMD EPYC, Intel Xeon).", "vibrations by B3LYP-D4 in C-PCM water, in PySCF, 5 runs (3 to 14 atoms): 7 to 440 s each on 4 vCPUs (AMD EPYC, Intel Xeon).", "search by a learned potential (OrbMol-v2) plus a model of solvation, 3 runs (3 to 9 atoms): 10 to 208 s each on 4 vCPUs (AMD EPYC, Intel Xeon).", "def2-TZVPD single points in PySCF, in four functionals in SMD water, and in ωB97M-V also in C-PCM and a vacuum, 15 runs (3 to 27 atoms): 18 to 870 s each on 4 vCPUs (AMD EPYC, Intel Xeon)."]}